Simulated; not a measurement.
{"formula": "Na5Pr4Si4O16F", "space_group": "I-4", "property": "point defect", "of": {"defect": "P on Si's site"}, "method": {"name": "r²SCAN supercell at one k-point, searched from several starting structures in PBEsol, corrected for its size, and set against HSE06's band edges", "program": "VASP 6.6.1, with our DFT code for the band edges and the permittivity, and pydefect 0.10.1 for the correction"}, "notes": ["Charges from +1 to −1 were calculated, in a supercell of 90 atoms whose images lie 11.8 Å apart. There, at one mean-value k-point, away from Γ, VASP relaxed twelve defect structures with PBEsol, and then, with r²SCAN, the best at each charge that the defect held. A relaxation stops, often at its first step in the second functional, once it is predicted to gain under 4 meV more in the first or 8 meV in the second, and that gain is counted. One that runs out of steps may have up to 50 meV left. The size correction (after Kumagai and Oba) uses a static permittivity of 10.5 to 16.8 by axis.", "Aligned by the mean electrostatic potential, HSE06's valence-band top lies 0.78 eV below r²SCAN's, and its conduction-band bottom 0.15 eV above r²SCAN's, whose gap is 5.30 eV with the supercell's settings. The 4f electrons of Pr are held in the core, so any band edge, level or trapping that they would bring is left out. Unless it is said below, a deep level stays put while those edges move, so its depth changes by that edge's shift.", "The competing phases have Pr only as trivalent, so a real phase with another valence could raise the defect's least cost.", "The remaining notes are on the crystal's structure and ground state.", "Pr is calculated as trivalent, with its 4f electrons held in the core, so their moment and levels are left out. Its PAW file is pslibrary's, regenerated with an added f projector that was set by agreement with VASP.", "Pr's filled 4f level can really lie above the anions' bands, and narrow the gap greatly.", "The gap in r²SCAN is usually too narrow, unless a real 4f level lies inside it."], "caution": "Some of these results are doubtful; see the notes after them.", "structure": {"cell": {"a": 12.019, "c": 5.495}, "sites": [["Na", "2a", 0, 0, 0], ["Na", "8g", 0.0885, 0.3947, 0.4839], ["Pr", "8g", 0.1177, 0.8155, 0.48], ["Si", "8g", 0.1008, 0.2478, 0.991], ["O", "8g", 0.0371, 0.2183, 0.7378], ["O", "8g", 0.0452, 0.1832, 0.22], ["O", "8g", 0.1052, 0.3825, 0.0333], ["O", "8g", 0.2018, 0.7715, 0.0493], ["F", "2b", 0, 0, 0.5]], "relaxed_in": "r²SCAN", "starting_structure": "a calculated one from the Materials Project"}, "values": {"host_band_gap_eV": 6.24, "stable_charges": [1, -1], "transition_levels": [{"charges": "+1/-1", "above_valence_band_eV": 5.24, "below_conduction_band_eV": 1.0}], "formation_energy_with_fermi_level_at_valence_band_top_eV": {"+1": -3.62, "-1": 6.86}, "formation_energy_with_fermi_level_in_mid_gap_eV": -0.5, "growth_for_these_energies": {"favours_the_defect": "most", "chemical_potentials_from_elements_at_0_K_eV": {"P": -0.21, "Si": -1.55}, "in_equilibrium_with": ["solid NaF from the Materials Project", "solid NaPr₉Si₆O₂₆ (structure by analogy)", "solid Na₃P₇ (structure by analogy)", "solid PrP from the Materials Project", "solid Na₃PO₄ from the Materials Project"]}}, "ground_state": {"method": "r²SCAN", "program": "our DFT code", "energy_above_hull_meV_per_atom": 0, "magnetic_order_without_4f_moments": "none"}, "notes_on_the_results": {"notes": ["The level (+1/−1) takes more than one electron at once (negative U), and there the charge 0 lies 0.27 eV higher with its electron self-trapped (and its self-interaction taken out).", "At a charge of +1, it has 4 O at 1.54 Å, where Si had 4 O at 1.63 Å. At a charge of −1, it has 3 O at 1.60 Å, where Si had 4 O at 1.63 Å (of which 1 O is now 3.25 Å away), and lies 1.1 Å off the site.", "The following capture's numbers are only for information, and aren't settled, since one of its two states is never stable. At a charge of 0 the defect can capture a hole from the valence-band top, which frees 5.51 eV. The atoms then move, by 4.5 amu^½ Å in mass-weighted distance, and give 3.57 eV to phonons, so the emission peaks at 1.94 eV. Of that relaxation, 0.47 eV is the correction for the cell's size, mostly for the ions' polarisation beyond it. The motion and its forces are only those within the cell. By the forces that set off that motion, the phonons' mean energy is 58 meV, and so the Huang–Rhys factor is 62. That makes the band 1.07 eV wide at half its height in the cold, and 1.19 eV at 300 K. The two states' parabolas cross 0.26 eV up, which is the classical barrier to capture without light. Any error in HSE06's gap passes into these energies. This capture is at the level (+1/0), 5.51 eV above the valence-band top and 0.73 eV below the conduction-band bottom. That isn't among the levels above, since the state at a charge of 0 misses being stable by 0.27 eV where it comes nearest. In that state the electron traps itself. 29% of its orbital is on one O, with 27% on one P and 27% on another O nearby. The first O's bond to P, of 1.54 Å, lengthens by 0.17 Å, its 3 bonds to Na, of 2.59 to 2.73 Å, change by between −0.30 and +0.41 Å, and its bond to Pr, of 2.61 Å, shortens by 0.15 Å. The O moves 0.48 Å relative to those neighbours.", "With the Fermi level at the valence-band top, the formation energy is 1.89 eV at a charge of 0. By these runs that charge is never stable.", "F₂ and O₂ are taken as no richer than at 1000 K and 1 bar, and all else is at 0 K. With the Fermi level less than 3.62 eV above the valence-band top its energy is below zero, so it would form until it had pushed the Fermi level back.", "Only the nearest neighbours are listed, so longer bonds may be left out. HSE06 often makes so wide a gap too narrow, by a few tenths of an eV or, in the widest, by over 2 eV, so levels may lie further from one edge or both than is given, and one just inside the true gap may be missed. The edges' error also passes into the formation energies of charged states, and of those with a shallow or localised carrier."], "on_the_method": {"known_error": "Twenty donors' levels were 0.15 eV from measured ones on average, but the seven deeper than 0.1 eV were 0.4 off and the worst 1.4; formation energies were 0.5 eV off for Schottky and Frenkel pairs, nearly all in halides, and a like calculation of neutral oxygen vacancies was 0.8 eV off."}}, "run_times": {"this_property": ["Our DFT code, r²SCAN single point (30 atoms, 24 k-points): 25 s on 4 vCPUs (Intel Xeon).", "Our DFT code, HSE06 single point with band energies (30 atoms, 24 k-points, bands at 1 k-point): 79 s on 16 vCPUs (AMD EPYC).", "Our DFT code, r²SCAN single point with band energies (30 atoms, 81 k-points, bands at 4 k-points): 14 s on 16 vCPUs (Intel Xeon).", "Our DFT code, r²SCAN DFPT Γ-point phonons, permittivity and Born charges with their ground state (30 atoms, 24 k-points): 25 min on 16 vCPUs (Intel Xeon).", "pydefect, finite-size charge corrections, 19 runs: 2 to 4 s each on 4 vCPUs (AMD EPYC), summing to 44 s.", "Its runs, timed or not, include those on the perfect crystal, and any on an element, but not those behind its hull of competing phases."]}}